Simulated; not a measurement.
{"formula": "Ca4MnF10", "space_group": "R-3m", "property": "altermagnetism and spin splitting", "method": {"name": "r²SCAN+U (U = 1.7 eV on Mn)", "program": "dft", "known_error": "Its classing of a given order agreed with a second analysis for all 137 antiferromagnets in our tests, so it is as sure as the calculated order and structure."}, "notes": ["These values belong to the calculated collinear order, which may well not be the real one, and another order would have others.", "The remaining notes are on the crystal's structure and ground state.", "In our tests on five chlorides and bromides, the gap in r²SCAN with a U was up to 1.5 eV too narrow. We have tested no fluoride, whose gap may be several eV too narrow.", "r²SCAN+U can choose the wrong magnetic order, or give one to a crystal that really has none."], "structure": {"cell": {"a": 3.817, "c": 46.475}, "sites": [["Ca", "6c", 0, 0, 0.2007], ["Ca", "6c", 0, 0, 0.3978], ["Mn", "3a", 0, 0, 0], ["F", "6c", 0, 0, 0.0472], ["F", "6c", 0, 0, 0.1498], ["F", "6c", 0, 0, 0.2517], ["F", "6c", 0, 0, 0.3479], ["F", "6c", 0, 0, 0.4488]], "relaxed_in": "r²SCAN+U (U = 1.7 eV on Mn)", "starting_structure": "a calculated one from the Alexandria database"}, "values": {"is_altermagnet": false, "largest_spin_moment_within_a_sphere_μB": 4.36}, "ground_state": {"method": "r²SCAN+U", "program": "dft", "energy_above_hull_meV_per_atom": 11, "magnetic_order": "antiferromagnetic"}, "notes_on_the_results": {"notes": ["In the calculated order, spins are opposed in 2/3 of the Mn–Mn pairs at 3.82 Å. The real crystal's pattern can be another.", "It isn't an altermagnet, since a translation takes one spin's atoms to the other's, which makes the two spins' bands the same at every k-point. None of the orders that were searched is one."]}}